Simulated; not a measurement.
{"film": "amorphous In–Ga–Zn oxide (In:Ga:Zn = 2:3:1)", "defect": "one added H", "series": "Added H atoms in amorphous In–Ga–Zn oxide (In:Ga:Zn = 2:3:1), from site to site", "method": "Plane-wave PAW DFT in our DFT code, at the one k-point (¼, ¼, ¼) and at the film's own fixed lattice. r²SCAN found the structures, with the middle of a smooth cutoff at 330 eV in the searches and then at 540 eV. HSE06, DD-PBE0 and HISS are single points at those structures, at 510 eV. DD-PBE0 has 1/ε∞ = 0.282 of exact exchange, by the film's calculated ε∞, and HISS is a double range-separated hybrid. An even number of electrons was relaxed without spin, and then tested for a lower magnetic state in r²SCAN, but in the hybrids only at saddles with a narrow gap. \"HSE06, relaxed\" is no single point, but has each structure converged again in HSE06. At each charge DFT relaxed starting structures about the site, and for a full shell that stayed there a learned potential proposed more. The lowest form at the site was taken, which needn't be the lowest in the cell. Where hops were searched, it then settled, step by step, into any lower minimum that it reaches with its electrons kept, either over less than 0.2 eV or, if that minimum is no hop away, by a way no higher than its lowest hop. Values are for the settled form unless they say otherwise. H was searched throughout one sphere, of radius 3.5 Å about an O, so its forms lie at different places. At +1 it's a hydroxyl. At −1 it was searched as H⁻ on metal, and separately as a hydroxyl beside two electrons that metals trap within 4.2 Å of the H, and a level takes the lower of those in each method unless it says otherwise. That second search mostly began by drawing two metals together as the O between them made way. It had no learned potential, hops or settling, so how fast its form arises is unknown, and charge 0 wasn't started from it. A hop moves an O or H by over 1.5 Å to another site, or changes what an H is bonded to. It keeps any trapped electrons at every minimum and saddle on its way, and in r²SCAN has a barrier back of at least 0.15 eV. Its barrier is r²SCAN's highest saddle over the start, with no zero-point energy or correction for images. Where it has several, those within 0.1 eV of that one were tested too, and some lower ones, as where its prefactor is large. Its rate adds the waiting time over any of them that lengthens the wait by a quarter or more in some method. An untested one may still be the slowest. A rate is along that one way, and counts no time in any minimum but the start. A hop's end may fall further. A single hop may be undone, so these aren't the activation energies of diffusion. Climbing-image nudged elastic bands (NEBs) ran towards the likeliest neighbouring minima. A saddle was sought at each hump, and any that converged was relaxed down both sides, until saddles, or NEBs with no hump, joined the two ends, or a few rounds had run. The lowest hops found are given, with each sort of end in turn. Rates are from harmonic transition-state theory with quantum modes and no thermal expansion, times Skodje and Truhlar's tunnelling factor for a parabolic barrier. A prefactor is one saddle's rate divided by exp(−barrier/kT), so it includes the zero-point energy, which the barrier leaves out. Every method's rate has r²SCAN's prefactor, in which any other mode within 15 cm⁻¹ of zero counts as 15. The modes are the whole cell's, at the lower cutoff. Structures and charges are r²SCAN's. In, Ga and Zn count as bonded to O within 2.65, 2.35 and 2.5 Å, and to H within 2.45, 2.2 and 2.25. A bond to O is broken or made if it passes that by 0.15 Å on both sides. Coordinates are in Å from the O, the vacant site, the H or the middle of two H.", "film's_making": "The film is modelled by 8 cubic, periodic and stoichiometric cells of 174 atoms, with no surface and no hydrogen of their own. A learned potential cooled each from a melt, at 10 K/ps from 1,900 to 700 K, at no pressure. r²SCAN relaxed the cells to zero pressure, though a cube keeps a shear stress of about 1 GPa, and aged them: it put a vacancy (neutral, and +2) or a proton at each O, or a hydride beside each metal atom, relaxed, undid that and relaxed again, and kept any form that was over 0.04 eV lower with no O–O or metal–metal bond. A wider search can still find lower ones. A sputtered or ALD film isn't made so, and its structure may differ.", "known_errors": "At 34 sites r²SCAN's search was repeated with twice the effort and another seed. Of their 50 lowest barriers, 37 stayed within 0.05 eV. The rest moved by a median of 24%, and three several-fold, mostly as the defect began in another form. At the full cutoff and with opposite finite differences, 12 hops' r²SCAN prefactors moved by 0.08 of a decade (root mean square; 20%), but the harmonic approximation itself wasn't tested. Converged again in cells eight times as large, in r²SCAN at the lower cutoff, 61 barriers moved by 0.10 eV (root mean square; 12% of their mean), and most where the defect rearranges the film widely. Nine more had saddles whose filled level lay over r²SCAN's conduction edge or within 0.3 eV of it, and at least four of those ionised. Even with their electrons kept at the defect, the nine fell by 25% on average (17% in HSE06 at those structures), and two by over 75%. At the same structures, 31 r²SCAN barriers differed in VASP by 0.05 eV (root mean square; 6%). Against the RPA at the same structures, 36 barriers of defects with H were on average 12% lower in r²SCAN, and 7 to 8% in HSE06 and DD-PBE0, while HISS's scattered by 12%. For 24 of bare vacancies, the root mean square difference was 5% in HSE06 and DD-PBE0, 10% in r²SCAN and 14% in HISS. ", "lab_check": "We found no measurement of single hops in a film, or of H⁻'s, so only H⁺'s long-range diffusion was tested. For H⁺ in crystalline In₂O₃, HSE06's diffusivity at 450 °C was 6 times the measured one, within our bar of 30 times, but its activation energy was 44% (0.21 eV) too high, which misses our bar of 25%. In amorphous InGaZnO₄, HSE06's diffusivity (a geometric mean of eight cells) was off from four measured ones by a factor of 12 (from the logarithms' root mean square), within the bar of 30, being about 12 times too low at 100 °C and 19 times too high at 400. Its activation energy was 54% (0.44 eV) over the slope through those four, which misses the bar of 25%, and the other methods' were 46 to 68% over. The search was widened after the first comparison, in which HSE06 had a factor of 14 and 61%. The four are from one study, by way of a later paper's figure, of films rich in H whose ratio we took to be 1:1:1, and don't lie on one line: deuterium's slope up to 200 °C is 0.89 eV, and H's from 300 °C is 1.29. In crystalline ZnO, where we set no bar as measured slopes disagree, HSE06's diffusivity at 300 °C was about 85 times two measured ones, which traps may lower. Models of films' anneals and transistors' drift that were built on like calculations have missed their tests against measurements.", "cell": {"atoms": "In24 Ga36 Zn12 O102", "side_Å": 12.98, "film's_density_g/cm³": 5.81}, "site": "cell 2, site 117, an O that was chosen at random, apart from its cell's others", "charges": [{"charge": "+1", "start": {"hydrogen_is": "a hydroxyl", "hydrogen": [{"nearest_O_Å": 0.983, "next_O_Å": 1.9, "between_those_O_Å": 2.79, "nearest_O's_metals": "Ga at 1.91 Å (4 O), Ga at 1.98 Å (5 O), In at 2.50 Å (6 O)", "Bader_charge_e": 0.64}]}, "search": "15 relaxations at neighbouring places, 38 NEBs and 45 saddles", "hops": [{"hop": "the proton moves to another O", "saddles_on_the_way": 1, "H_moves_Å": [0.86], "film's_change": {"furthest_move": "Ga by 0.64 Å", "move_over_0.5_Å": "1 Ga and 1 O", "bonds_broken": "1 Ga–O", "bonds_made": "1 In–O and 1 Ga–O"}, "saddle": {"its_unstable_mode_moves_most": "H", "hydrogen": [{"nearest_O_Å": 1.212, "next_O_Å": 1.27, "between_those_O_Å": 2.47, "nearest_O's_metals": "Ga at 1.93 Å (4 O), Ga at 2.02 Å (5 O), Zn at 2.08 Å (5 O)", "Bader_charge_e": 0.63}], "atoms_within_3.5_Å_of_the_moving_H_xyz": "H 0.00 0.00 0.00; O 1.08 -0.43 0.34; O -1.21 0.15 -0.37; O -0.81 0.67 2.20; Ga 1.51 -1.58 -1.15; Ga 0.68 -0.60 2.31; Ga -1.48 -1.25 -1.58; Ga -2.45 0.32 1.08; O 0.13 -1.55 -2.37; O 0.56 1.38 -2.43; O -0.31 -2.15 2.05; Zn 2.94 0.44 0.69; O 1.70 1.24 2.42; Ga 0.21 2.31 2.44; O 2.84 -0.58 -1.91", "imaginary_wavenumber_cm⁻¹": 950}, "end": {"hydrogen_is": "a hydroxyl", "hydrogen": [{"nearest_O_Å": 0.986, "next_O_Å": 1.87, "between_those_O_Å": 2.79, "nearest_O's_metals": "Ga at 1.91 Å (4 O), Zn at 1.99 Å (5 O)", "Bader_charge_e": 0.63}]}, "end_over_the_start_eV": {"r²SCAN": 0.01, "HSE06": 0.01, "DD-PBE0": 0.01, "HISS": 0.02, "HSE06, relaxed": 0.02}, "barrier_eV": {"r²SCAN": 0.32, "HSE06": 0.36, "DD-PBE0": 0.38, "HISS": 0.45, "HSE06, relaxed": 0.36}, "barrier's_range_across_methods": {"eV": 0.13, "percent_of_their_mean": 35}, "zero-point_change_eV": -0.13, "rates": {"100 °C": {"prefactor_THz": 220.0, "log10_of_the_rate_per_second": {"r²SCAN": 10.1, "HSE06": 9.5, "DD-PBE0": 9.2, "HISS": 8.3, "HSE06, relaxed": 9.5}, "range_in_decades": 1.8, "H's_rate_over_D's": 4.8}, "250 °C": {"prefactor_THz": 57.0, "log10_of_the_rate_per_second": {"r²SCAN": 10.7, "HSE06": 10.3, "DD-PBE0": 10.1, "HISS": 9.5, "HSE06, relaxed": 10.3}, "range_in_decades": 1.3, "H's_rate_over_D's": 3.0}, "400 °C": {"prefactor_THz": 29.0, "log10_of_the_rate_per_second": {"r²SCAN": 11.1, "HSE06": 10.8, "DD-PBE0": 10.6, "HISS": 10.1, "HSE06, relaxed": 10.8}, "range_in_decades": 1.0, "H's_rate_over_D's": 2.4}}}, {"hop": "the proton moves to another O", "saddles_on_the_way": 1, "H_moves_Å": [1.43], "film's_change": {"furthest_move": "O by 0.56 Å", "move_over_0.5_Å": "1 O", "bonds_made": "1 In–O"}, "saddle": {"its_unstable_mode_moves_most": "H", "hydrogen": [{"nearest_O_Å": 1.21, "next_O_Å": 1.28, "between_those_O_Å": 2.46, "nearest_O's_metals": "Ga at 1.88 Å (4 O), Ga at 2.03 Å (5 O), In at 2.33 Å (6 O)", "Bader_charge_e": 0.63}], "atoms_within_3.5_Å_of_the_moving_H_xyz": "H 0.00 0.00 0.00; O -0.95 -0.47 0.58; O 0.74 0.52 -0.91; Ga -1.26 -2.03 -0.42; O 0.39 -2.34 -1.12; In -2.41 0.81 -0.71; O -1.36 2.41 0.04; O 1.72 -1.43 1.66; In 0.56 2.68 -0.74; Ga 2.64 0.38 -1.13; Ga 1.79 -2.41 0.10; Zn 0.15 0.09 -3.00; Ga -2.10 -0.41 2.26; O -2.69 -1.23 -1.36; O -1.56 1.07 -2.73; O -0.51 -0.14 3.34; O 3.09 -1.40 -0.75", "imaginary_wavenumber_cm⁻¹": 1075}, "end": {"hydrogen_is": "a hydroxyl", "hydrogen": [{"nearest_O_Å": 0.987, "next_O_Å": 1.83, "between_those_O_Å": 2.74, "nearest_O's_metals": "Ga at 1.92 Å (5 O), In at 2.21 Å (5 O), Zn at 2.37 Å (5 O)", "Bader_charge_e": 0.63}]}, "end_over_the_start_eV": {"r²SCAN": 0.01, "HSE06": 0.07, "DD-PBE0": 0.07, "HISS": 0.08, "HSE06, relaxed": 0.07}, "barrier_eV": {"r²SCAN": 0.38, "HSE06": 0.46, "DD-PBE0": 0.49, "HISS": 0.59, "HSE06, relaxed": 0.47}, "barrier's_range_across_methods": {"eV": 0.21, "percent_of_their_mean": 45}, "zero-point_change_eV": -0.16, "rates": {"100 °C": {"prefactor_THz": 2700.0, "log10_of_the_rate_per_second": {"r²SCAN": 10.3, "HSE06": 9.2, "DD-PBE0": 8.8, "HISS": 7.4, "HSE06, relaxed": 9.1}, "range_in_decades": 2.9, "H's_rate_over_D's": 5.5}, "250 °C": {"prefactor_THz": 560.0, "log10_of_the_rate_per_second": {"r²SCAN": 11.1, "HSE06": 10.3, "DD-PBE0": 10.0, "HISS": 9.0, "HSE06, relaxed": 10.3}, "range_in_decades": 2.1, "H's_rate_over_D's": 3.2}, "400 °C": {"prefactor_THz": 260.0, "log10_of_the_rate_per_second": {"r²SCAN": 11.6, "HSE06": 11.0, "DD-PBE0": 10.7, "HISS": 10.0, "HSE06, relaxed": 10.9}, "range_in_decades": 1.6, "H's_rate_over_D's": 2.5}}}, {"hop": "the proton moves to another O", "saddles_on_the_way": 2, "at_the_highest": "a rearrangement on the way", "H_moves_Å": [2.29], "film's_change": {"furthest_move": "Ga by 1.43 Å", "move_over_0.5_Å": "1 Ga, 1 Zn, 1 O and 1 In", "bonds_broken": "2 Ga–O and 2 Zn–O", "bonds_made": "2 In–O, 3 Ga–O and 1 Zn–O"}, "saddle": {"its_unstable_mode_moves_most": "Ga", "hydrogen": [{"nearest_O_Å": 0.986, "next_O_Å": 1.83, "between_those_O_Å": 2.76, "nearest_O's_metals": "Ga at 1.88 Å (4 O), In at 2.22 Å (6 O)", "Bader_charge_e": 0.62}], "moving_O's_metals": "Ga at 1.88 Å (4 O), In at 2.22 Å (6 O)", "atoms_within_3.5_Å_of_the_moving_O_xyz": "O 0.00 0.00 0.00; H -0.18 0.10 -0.96; Ga 1.11 -1.52 0.03; In -1.26 0.22 1.82; Ga 1.03 2.28 0.43; O 2.42 1.22 0.07; O -1.07 -0.27 -2.52; O -2.70 0.73 0.25; O 1.87 -1.29 -1.65; O 0.36 -0.86 2.67; Ga -2.48 -0.27 -1.34; O -0.17 2.24 1.82; O 0.11 -3.01 -0.15; O -0.06 3.26 -0.68; O 2.62 -1.83 1.06; O -2.70 -1.95 -0.71", "imaginary_wavenumber_cm⁻¹": 92}, "end": {"hydrogen_is": "a hydroxyl", "hydrogen": [{"nearest_O_Å": 0.976, "next_O_Å": 2.0, "between_those_O_Å": 2.72, "nearest_O's_metals": "Ga at 1.90 Å (4 O), In at 2.20 Å (6 O), Ga at 2.26 Å (5 O)", "Bader_charge_e": 0.62}]}, "end_over_the_start_eV": {"r²SCAN": 0.63, "HSE06": 0.76, "DD-PBE0": 0.79, "HISS": 0.89, "HSE06, relaxed": 0.76}, "barrier_eV": {"r²SCAN": 0.97, "HSE06": 1.04, "DD-PBE0": 1.05, "HISS": 1.07, "HSE06, relaxed": 1.04}, "barrier's_range_across_methods": {"eV": 0.11, "percent_of_their_mean": 10}, "zero-point_change_eV": -0.01, "rates": {"100 °C": {"prefactor_THz": 2.2, "log10_of_the_rate_per_second": {"r²SCAN": -0.7, "HSE06": -1.7, "DD-PBE0": -1.9, "HISS": -2.1, "HSE06, relaxed": -1.7}, "range_in_decades": 1.4, "H's_rate_over_D's": 1.0}, "250 °C": {"prefactor_THz": 2.1, "log10_of_the_rate_per_second": {"r²SCAN": 3.0, "HSE06": 2.3, "DD-PBE0": 2.2, "HISS": 2.0, "HSE06, relaxed": 2.3}, "range_in_decades": 1.0, "H's_rate_over_D's": 1.0}, "400 °C": {"prefactor_THz": 2.1, "log10_of_the_rate_per_second": {"r²SCAN": 5.1, "HSE06": 4.5, "DD-PBE0": 4.4, "HISS": 4.3, "HSE06, relaxed": 4.5}, "range_in_decades": 0.8, "H's_rate_over_D's": 1.0}}}]}, {"charge": "−1", "start": {"hydrogen_is": "H on metal", "hydrogen": [{"nearest_O_Å": 2.418, "its_metals": "Zn at 1.62 Å (3 O), Ga at 1.87 Å (5 O)", "Bader_charge_e": -0.48}]}, "search": "22 relaxations at neighbouring places, 16 NEBs and 24 saddles", "ionising": "It can give electrons to the conduction band, as it becomes a hydroxyl. In r²SCAN the lowest such way found has its top 1.41 eV over the start. That is only an upper bound, and has no rate, since the band lies well over its true edge at this k-point.", "hops": [{"hop": "H moves among the metals", "saddles_on_the_way": 1, "H_moves_Å": [3.28], "film's_change": {"furthest_move": "O by 1.21 Å", "move_over_0.5_Å": "4 O, 1 Zn and 1 Ga", "bonds_broken": "2 Ga–O and 1 Zn–O", "bonds_made": "1 In–O and 4 Zn–O"}, "saddle": {"its_unstable_mode_moves_most": "H", "hydrogen": [{"nearest_O_Å": 2.245, "its_metals": "Ga at 1.66 Å (4 O), Zn at 2.02 Å (4 O)", "Bader_charge_e": -0.46}], "atoms_within_3.5_Å_of_the_moving_H_xyz": "H 0.00 0.00 0.00; Ga 0.00 0.17 1.65; Zn 0.77 -1.87 -0.07; O 1.55 1.20 -1.09; O -0.58 -1.58 -1.53; O -1.30 -1.28 1.39; O 1.75 -0.53 1.58; In -0.11 0.27 -2.44; O -0.09 2.07 1.49; O -1.21 1.86 -1.79; In 0.23 2.79 -0.52; In -2.44 -1.80 -0.35; In 3.05 0.05 -0.11; O 2.66 -1.93 -0.84", "imaginary_wavenumber_cm⁻¹": 168}, "end": {"hydrogen_is": "H on metal", "hydrogen": [{"nearest_O_Å": 2.392, "its_metals": "Ga at 1.61 Å (4 O)", "Bader_charge_e": -0.44}]}, "end_over_the_start_eV": {"r²SCAN": 0.42, "HSE06": 0.49, "DD-PBE0": 0.48, "HISS": 0.43}, "barrier_eV": {"r²SCAN": 0.73, "HSE06": 0.74, "DD-PBE0": 0.73, "HISS": 0.71, "HSE06, relaxed": 0.74}, "barrier's_range_across_methods": {"eV": 0.03, "percent_of_their_mean": 4}, "zero-point_change_eV": 0.02, "rates": {"100 °C": {"prefactor_THz": 0.65, "log10_of_the_rate_per_second": {"r²SCAN": 2.0, "HSE06": 1.8, "DD-PBE0": 1.9, "HISS": 2.2, "HSE06, relaxed": 1.8}, "range_in_decades": 0.4, "H's_rate_over_D's": 1.1}, "250 °C": {"prefactor_THz": 0.72, "log10_of_the_rate_per_second": {"r²SCAN": 4.9, "HSE06": 4.7, "DD-PBE0": 4.8, "HISS": 5.0, "HSE06, relaxed": 4.7}, "range_in_decades": 0.3, "H's_rate_over_D's": 1.1}, "400 °C": {"prefactor_THz": 0.76, "log10_of_the_rate_per_second": {"r²SCAN": 6.4, "HSE06": 6.3, "DD-PBE0": 6.4, "HISS": 6.6, "HSE06, relaxed": 6.3}, "range_in_decades": 0.2, "H's_rate_over_D's": 1.1}}, "notes": ["At the end, relaxing in HSE06 led to another structure, with a move of 1.1 Å, so that has no value."]}, {"hop": "from H on metal to a hydroxyl", "saddles_on_the_way": 1, "H_moves_Å": [2.13], "film's_change": {"furthest_move": "O by 0.81 Å", "move_over_0.5_Å": "2 O and 1 In", "bonds_broken": "3 Ga–O", "bonds_made": "2 In–O"}, "saddle": {"its_unstable_mode_moves_most": "H", "hydrogen": [{"nearest_O_Å": 1.437, "next_O_Å": 2.52, "between_those_O_Å": 2.97, "nearest_O's_metals": "Ga at 1.86 Å (4 O), In at 2.08 Å (5 O)", "its_metals": "Ga at 1.69 Å (3 O), Zn at 1.78 Å (3 O)", "Bader_charge_e": -0.13}], "atoms_within_3.5_Å_of_the_moving_H_xyz": "H 0.00 0.00 0.00; O -1.42 -0.02 0.24; Ga 0.85 1.25 0.76; Zn 1.12 -0.86 -1.08; O -0.27 -0.52 -2.45; Ga -1.48 -0.87 1.89; O 0.09 1.08 2.53; In -2.23 -0.82 -1.50; O 1.07 -2.79 -0.79; O 1.60 1.96 -1.82; O 0.20 3.06 0.57; O -0.10 -1.90 2.49; O 2.65 1.39 0.99; Zn 0.99 -2.76 1.15", "imaginary_wavenumber_cm⁻¹": 998}, "end": {"hydrogen_is": "a hydroxyl", "hydrogen": [{"nearest_O_Å": 0.979, "next_O_Å": 2.48, "between_those_O_Å": 2.91, "nearest_O's_metals": "Ga at 1.92 Å (4 O), In at 2.17 Å (6 O)", "Bader_charge_e": 0.5}], "trapped_electrons": {"of_the_highest_filled_level": "Ga with 3 O has 19% (and gains 0.76 e), Zn with 3 O has 16% (and gains 0.39 e)", "closest_of_those_metals": "Ga–Zn at 2.58 Å, against 3.02 in the perfect film"}}, "end_over_the_start_eV": {"r²SCAN": 0.62, "HSE06": 0.53, "DD-PBE0": 0.52, "HISS": 0.48, "HSE06, relaxed": 0.52}, "barrier_eV": {"r²SCAN": 1.29, "HSE06": 1.28, "DD-PBE0": 1.28, "HISS": 1.26, "HSE06, relaxed": 1.27}, "barrier's_range_across_methods": {"eV": 0.03, "percent_of_their_mean": 2}, "zero-point_change_eV": -0.02, "rates": {"100 °C": {"prefactor_THz": 120.0, "log10_of_the_rate_per_second": {"r²SCAN": -3.4, "HSE06": -3.2, "DD-PBE0": -3.2, "HISS": -2.9, "HSE06, relaxed": -3.0}, "range_in_decades": 0.4, "H's_rate_over_D's": 2.6}, "250 °C": {"prefactor_THz": 78.0, "log10_of_the_rate_per_second": {"r²SCAN": 1.5, "HSE06": 1.6, "DD-PBE0": 1.5, "HISS": 1.8, "HSE06, relaxed": 1.7}, "range_in_decades": 0.3, "H's_rate_over_D's": 1.9}, "400 °C": {"prefactor_THz": 66.0, "log10_of_the_rate_per_second": {"r²SCAN": 4.2, "HSE06": 4.3, "DD-PBE0": 4.2, "HISS": 4.4, "HSE06, relaxed": 4.3}, "range_in_decades": 0.2, "H's_rate_over_D's": 1.7}}}]}], "note_on_the_runs": "A run of rough relaxations has up to four, with the time of all and the steps of the longest.", "run_times": ["rough r²SCAN relaxations of a search, in our DFT code, 10 runs (175 atoms): 319 to 3,479 s each on 4 vCPUs (AMD EPYC, Intel Xeon).", "rough r²SCAN bands, with their saddles and descents, in our DFT code, 28 runs (175 atoms): 302 to 3,451 s each on 8 vCPUs (AMD EPYC, Intel Xeon).", "rough r²SCAN bands, with their saddles and descents, in our DFT code, 26 runs (175 atoms): 216 to 7,870 s each on 4 vCPUs (AMD EPYC, Intel Xeon).", "r²SCAN saddle search and single point, in our DFT code, 6 runs (175 atoms): 265 to 452 s each on 8 vCPUs (AMD EPYC, Intel Xeon).", "single points in HSE06, DD-PBE0, HISS, with the search for lower states, in our DFT code, 10 runs (175 atoms): 44 to 80 s each on one H100.", "HSE06 saddle search and single point, in our DFT code, 5 runs (175 atoms): 32 to 39 s each on one H100.", "r²SCAN relaxation and single point, in our DFT code, 5 runs (175 atoms): 198 to 380 s each on 8 vCPUs (AMD EPYC, Intel Xeon).", "HSE06 relaxation and single point, in our DFT code, 5 runs (175 atoms): 23 to 68 s each on one H100.", "the whole cell's rough r²SCAN force constants, by finite differences, in our DFT code, 7 runs (175 atoms): 205 to 309 s each on one H100."]}